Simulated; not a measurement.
{"formula": "Sr5Ag2N", "space_group": "Fmmm", "property": "relaxed structure and formation energy", "method": {"name": "r²SCAN+rVV10", "program": "dft", "known_error": "On layered crystals in our tests, it missed measured formation enthalpies by 0.08 eV per atom and volumes by 1.9% on average. Its competing phases and elements may have used any of our builds. Put on one zero, their energies agreed within 0.13 meV per atom in nine of ten, but about one magnetic run in fifty ended in another state."}, "notes": ["A learned potential took the relaxation's first steps, and DFT finished it. No distortion of lower symmetry was looked for, except any that an order of spins or orbitals brings, so the crystal may be unstable against one.", "The hull is built from a list of measured and predicted phases of these elements, in the same method. Most of those were relaxed by a learned potential and then loosely by DFT, which in a few left the potential's cell as it was.", "In our tests the cohesive energies of 22 transition metals missed by 0.4 eV per atom on average, and a compound carries its elements' errors in proportion.", "The states at the Fermi level are averaged over about 0.1 eV.", "A label such as Sr1 counts that element's sites, in the structure's order.", "The formation energy is relative to fcc Sr (ferromagnetic in r²SCAN+rVV10, unlike the real metal; the moments lower that metal by about 8 meV per Sr atom), fcc Ag and N₂ molecules.", "Our list of phases has no other structure of this formula, so none was compared."], "caution": "Some of these results are doubtful; see the notes after them.", "values": {"formation_energy_eV_per_atom": -0.329, "energy_above_hull_meV_per_atom": 74, "cohesive_energy_eV_per_atom": 2.94, "band_gap_eV": 0.0, "states_at_fermi_level_per_eV_per_atom": 0.68, "unenhanced_sommerfeld_coefficient_mJ_per_K2_per_mol_of_atoms": 1.61, "density_g_per_cm3": 4.08, "volume_Å3_per_atom": 34.01, "magnetic_order": "none", "dimensions_of_bonding": 2, "is_polar": false, "nearest_neighbours_Å": {"Sr–N": 2.6, "Ag–Ag": 2.91}, "neighbours": {"Sr1": "2 N at 2.62 Å (180° apart) and 2 Ag at 3.20 Å", "Sr2": "1 N at 2.60 Å and 3 Ag (1 at 3.17 and 2 at 3.45 Å)", "Ag": "2 Ag at 2.91 Å and 7 Sr (2 at 3.17, 1 at 3.20 and 4 at 3.45 Å)", "N": "6 Sr (4 at 2.60 and 2 at 2.62 Å) [NSr₆ octahedron]"}, "shortest_distances_of_other_pairs_Å": {"Sr–Sr": 3.62}, "lowest_mixture_of_other_formulas": [{"formula": "Sr3Ag2", "space_group": "R-3", "share_of_atoms": 0.625, "formation_energy_eV_per_atom": -0.211, "structure_is_from": "the Materials Project"}, {"formula": "Sr2N", "space_group": "R-3m", "share_of_atoms": 0.375, "formation_energy_eV_per_atom": -0.724, "structure_is_from": "the Materials Project"}], "energy_above_that_mixture_meV_per_atom": 74}, "structure": {"cell": {"a": 5.234, "b": 13.559, "c": 15.337}, "sites": [["Sr", "4a", 0, 0, 0], ["Sr", "16m", 0, 0.1334, 0.3784], ["Ag", "8i", 0, 0, 0.2084], ["N", "4b", 0, 0, 0.5]], "relaxed_in": "r²SCAN+rVV10", "before_relaxation": {"source": "a calculated one from the Alexandria database", "space_group": "Fmmm", "cell": {"a": 5.323, "b": 13.555, "c": 15.658}, "sites": [["Sr", "4a", 0, 0, 0], ["Sr", "16m", 0, 0.133, 0.3792], ["Ag", "8i", 0, 0, 0.2072], ["N", "4b", 0, 0, 0.5]]}}, "notes_on_the_results": {"notes": ["In a separate calculation of its elastic constants at 0 K, a strain lowered the structure's energy, so it came out mechanically unstable. These values are for it undistorted.", "The strongest bonds, judged by their lengths, form layers, and the shortest contact between those is Sr–Sr at 4.10 Å.", "No moments survive from a start with parallel spins.", "The Sr–Sr contact of 4.10 Å isn't counted as a bond, but is at most 5% longer than the bonds in Sr metal, so the crystal's bonding may well be three-dimensional after all."]}, "run_times": {"relaxation_and_ground_state": ["The learned potential PET-MAD, first guess at the structure, which DFT may not use (8 atoms): 21 s on 4 vCPUs (AMD EPYC).", "r²SCAN+rVV10 single point, 3 runs (8 atoms): from 12 s (160 k-points, light settings) to 23 s (320 k-points) on 4 vCPUs (AMD EPYC), summing to 54 s.", "r²SCAN+rVV10 single point (8 atoms, 160 k-points, spin-polarised, light settings): 9 s on 16 vCPUs (AMD EPYC).", "r²SCAN+rVV10 relaxation (8 atoms, 160 k-points, 4 steps): 10 s on 16 vCPUs (AMD EPYC).", "r²SCAN+rVV10 single point with band energies (8 atoms, 192 k-points, bands at 186 k-points): 14 s on 16 vCPUs (AMD EPYC).", "Together these used 14 vCPU-minutes."]}}